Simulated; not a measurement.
{"formula": "MgAl2C2", "space_group": "P-3m1", "property": "band gap under pressure", "method": {"name": "r²SCAN, from cells of slightly less and more volume with the shape and atoms relaxed, at 0 K", "program": "dft", "known_error": "In our tests of r²SCAN on nine mostly stiff crystals without moments, the gap's dE/d ln V was on average 1.0 eV from the measured one and its dE/dP 7 meV per GPa, though a soft crystal's error per GPa can be many times that."}, "notes": ["The remaining notes are on the crystal's structure and ground state.", "The gap in r²SCAN is typically 20 to 30% too narrow, by our tests."], "caution": "Some of these results are doubtful; see the notes after them.", "values": {"gap_slope_with_pressure_meV_per_GPa": 5.8, "gap_slope_with_log_volume_eV": -0.81, "least_direct_gap_slope_with_log_volume_eV": -1.59, "hydrostatic_bulk_modulus_GPa": 140}, "structure": {"cell": {"a": 3.373, "c": 5.784}, "sites": [["Mg", "1a", 0, 0, 0], ["Al", "2d", "1/3", "2/3", 0.3505], ["C", "2d", "1/3", "2/3", 0.7296]], "relaxed_in": "r²SCAN", "starting_structure": "a measured one from the Crystallography Open Database"}, "ground_state": {"method": "r²SCAN", "program": "dft", "energy_above_hull_meV_per_atom": 0, "band_gap_eV": 2.12, "magnetic_order": "none"}, "notes_on_the_results": {"notes": ["With 2% less and more volume (steps of 0.02 in ln V), and the shape and atoms relaxed, the pressure changes by +2.91 and −2.69 GPa, which is a bulk modulus of 140 GPa. Each 1% of volume changes a by 0.27% and c by 0.47%.", "The r²SCAN gap changes by +15 meV when squeezed and by −17 meV when stretched, so dE/d ln V is −0.81 eV and dE/dP is 5.8 meV per GPa.", "The least direct gap changes by +31 meV when squeezed and by −32 meV when stretched, so its dE/d ln V is −1.59 eV and its dE/dP is 11.3 meV per GPa.", "A slope of under 1 eV in the volume is within the method's error, so even its sign is unsure."]}, "run_times": {"this_property": ["r²SCAN relaxation in a fixed cell, 5 runs (5 atoms, 847 k-points): from 3 s (1 step) to 9 s (2 steps) on 4 vCPUs (AMD EPYC), summing to 30 s.", "r²SCAN single point with band energies, 3 runs (5 atoms, 196 k-points, bands at 73 k-points): 1 to 3 s each on 4 vCPUs (AMD EPYC), summing to 5 s.", "Together these used 2.3 vCPU-minutes."]}}